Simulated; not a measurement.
{"formula": "HoBi2O4Cl", "space_group": "P4/mmm", "property": "lattice thermal conductivity", "of": {"temperature_K": 300}, "method": {"name": "the phonons' Boltzmann equation with three-phonon, four-phonon and isotope scattering, and wave-like tunnelling between branches, on forces from r²SCAN", "program": "Our DFT code, phono3py 4.13 and FourPhonon 1.3, with our own scripts for the force constants", "known_error": "In our test of r²SCAN near 300 K on 44 crystals that are bonded in three dimensions, it lay typically 13% above single crystals' measured values and 50% above polycrystals', and one in ten was off by a factor of 2."}, "notes": ["The conductivity is a mean over directions, for the perfect lattice as it is at 0 K, whether or not that survives to this temperature.", "The force constants were fitted to the forces in 90 randomly displaced supercells, with Born charges found by perturbation theory in our DFT code with r²SCAN.", "The strongest bonds set the cubic forces' share, which says little of a loosely held atom.", "The carriers' medians are weighted by the heat that each mode carries, and that of the free path needn't be the product of the other two. These medians follow whichever modes still carry the heat, so more scattering can raise them.", "The carriers' speed along a direction is only its part that way, and the figures that name no direction are of the mean.", "Branches are counted from the lowest at each wavevector.", "The phonons' mesh has 1,575 wavevectors, and a listed mode's share of the heat is that of all its equivalent wavevectors together. The modes nearest Γ also stand for the longer waves that the mesh misses, so their shares, and those of the lowest frequencies, depend on the mesh.", "Tunnelling between branches is in the conductivity, and is left out of the shares of the heat and of the medians.", "The grains' walls are taken to scatter every phonon. The values by axis within one grain have the bulk crystal's tunnelling.", "The 4f levels of Ho, which scatter phonons and hold heat in a real crystal, are left out.", "Wavevectors q are in the reciprocal axes of the conventional cell.", "The vibrations are calculated without spin–orbit coupling, which can shift them with such heavy atoms.", "Our tests of these vibrations against measurement had no crystal with a partly filled 4f shell in the core.", "The remaining notes are on the crystal's structure and ground state.", "Ho is calculated as trivalent, with its 4f electrons held in the core, so their moment and levels are left out. Its PAW file is pslibrary's, regenerated with an added f projector that was set by agreement with VASP.", "The gap in r²SCAN is typically 20 to 30% too narrow, by our tests.", "With spin–orbit coupling a gap in r²SCAN is usually too narrow, so it needn't be nearer the real one than the gap without.", "The ground state's values with spin–orbit coupling are our DFT code's without it, plus the changes that VASP finds in r²SCAN, since our DFT code can't add it with our PAW files that hold 4f electrons in the core."], "caution": "Some of these results are doubtful; see the notes after them.", "structure": {"cell": {"a": 3.848, "c": 8.965}, "sites": [["Ho", "1a", 0, 0, 0], ["Bi", "2h", 0.5, 0.5, 0.2766], ["O", "4i", 0, 0.5, 0.1523], ["Cl", "1b", 0, 0, 0.5]], "relaxed_in": "r²SCAN", "starting_structure": "a measured one from the Crystallography Open Database"}, "values": {"conductivity_W_per_m_K": 6.6, "conductivity_by_axis_W_per_m_K": {"a": 9.4, "b": 9.4, "c": 1.2}, "isotopically_pure_conductivity_W_per_m_K": 6.7, "conductivity_in_100_nm_grains_W_per_m_K": 4.9, "conductivity_by_axis_within_one_100_nm_grain_W_per_m_K": {"a": 6.9, "b": 6.9, "c": 0.85}, "frequency_below_which_heat_is_carried_in_100_nm_grains_cm-1": {"50%": 74, "90%": 335}, "percent_of_heat_by_the_lowest_three_branches_in_100_nm_grains": 58, "lattice_thermal_diffusivity_mm2_per_s": 3.1, "isochoric_heat_capacity_MJ_per_m3_K": 2.13, "heat_carriers": {"median_free_path_nm": 27, "median_speed_km_per_s": 2.2, "median_lifetime_ps": 13, "percent_of_heat_capacity_that_carries_half_the_heat": 3.0}, "heat_carriers_along_the_best_direction": {"median_speed_km_per_s": 2.0, "median_lifetime_ps": 12, "percent_of_heat_capacity_that_carries_half_the_heat": 1.9}, "heat_carriers_along_the_worst_direction": {"median_speed_km_per_s": 1.2, "median_lifetime_ps": 24, "percent_of_heat_capacity_that_carries_half_the_heat": 0.35}, "frequency_below_which_heat_is_carried_cm-1": {"50%": 61, "90%": 310}, "percent_of_heat_by_frequency_cm-1": {"0 to 50": 38, "50 to 100": 39, "100 to 150": 7, "150 to 200": 1, "200 to 250": 0, "250 to 300": 2, "300 to 350": 5, "350 to 400": 3, "over 400": 3}, "percent_of_heat_by_branch": {"1": 19, "2": 27, "3": 22, "4": 7, "5": 5, "6": 1, "7 to 24": 20}, "modes_that_carry_the_most_heat": [{"branch": 2, "at": "q = (1/15, 0, 0)", "equivalent_wavevectors": 4, "frequency_cm-1": 19, "speed_km_per_s": 3.1, "lifetime_ps": 140, "percent_of_heat": 3.3}, {"branch": 3, "at": "q = (1/15, 0, 0)", "equivalent_wavevectors": 4, "frequency_cm-1": 27, "speed_km_per_s": 4.5, "lifetime_ps": 44, "percent_of_heat": 2.1}, {"branch": 3, "at": "q = (1/15, 1/15, 1/7)", "equivalent_wavevectors": 8, "frequency_cm-1": 42, "speed_km_per_s": 4.5, "lifetime_ps": 25, "percent_of_heat": 1.8}, {"branch": 3, "at": "q = (1/15, 0, 1/7)", "equivalent_wavevectors": 8, "frequency_cm-1": 29, "speed_km_per_s": 4.0, "lifetime_ps": 26, "percent_of_heat": 1.6}, {"branch": 2, "at": "q = (2/15, 1/15, 1/7)", "equivalent_wavevectors": 16, "frequency_cm-1": 33, "speed_km_per_s": 2.7, "lifetime_ps": 34, "percent_of_heat": 1.5}, {"branch": 3, "at": "q = (2/15, 1/15, 1/7)", "equivalent_wavevectors": 16, "frequency_cm-1": 61, "speed_km_per_s": 3.8, "lifetime_ps": 16, "percent_of_heat": 1.3}, {"branch": 3, "at": "q = (1/15, 1/15, 0)", "equivalent_wavevectors": 4, "frequency_cm-1": 42, "speed_km_per_s": 4.8, "lifetime_ps": 29, "percent_of_heat": 1.3}, {"branch": 2, "at": "q = (2/15, 1/15, 0)", "equivalent_wavevectors": 8, "frequency_cm-1": 32, "speed_km_per_s": 2.9, "lifetime_ps": 45, "percent_of_heat": 1.1}], "heat_capacity_weighted_anharmonic_linewidth_percent_of_frequency": 2.7, "cubic_forces_at_classical_thermal_displacements_percent_of_harmonic": 15, "four_phonon_percent_of_heat_carrying_phonons_scattering": 8, "tunnelling_percent_of_conductivity": 3}, "ground_state": {"method": "r²SCAN", "program": "our DFT code", "energy_above_hull_meV_per_atom": 0, "magnetic_order_without_4f_moments": "none"}, "notes_on_the_results": {"notes": ["The conductivity would be 11% higher without four-phonon scattering, and unchanged in the relaxation-time approximation.", "Our own correction for the longest sound waves, which phono3py's mesh samples poorly, gives 6% of the conductivity.", "Tunnelling isn't calculated again for the mean values without four-phonon scattering, with one isotope of each element and in grains, but is held at 0.23 W/(m K).", "By the fitted force constants, the lowest optical mode at Γ is 58 cm⁻¹, moving the atoms mostly perpendicular to c, with 96% of its kinetic energy on Bi; and the lowest mode of the waves that double the cell, at Z, is 21 cm⁻¹, moving the atoms mostly perpendicular to c, with 68% of its kinetic energy on Bi and 24% on Ho. Under 40 cm⁻¹ the fit can be off by tens of cm⁻¹, and can hide a weak instability.", "A separate calculation of its harmonic spectrum, by frozen waves, found no imaginary mode at its own wavevectors.", "The remaining notes are on the crystal's structure and ground state.", "The ground state's band edges weren't searched for again with spin–orbit coupling, so its gap with that may be too wide."]}, "run_times": {"this_property": ["Drawing of randomly displaced supercells: 2 s on 4 vCPUs (AMD EPYC).", "Our DFT code, r²SCAN single point, 80 runs: from 13 s (24 atoms, 12 k-points) to 38 s (40 atoms, 10 k-points) on 4 vCPUs (AMD EPYC), summing to 33 min.", "Our DFT code, r²SCAN single point, 14 runs: from 11 s (40 atoms, 12 k-points) to 30 s (40 atoms, 3×3×3 k-mesh) on 16 vCPUs, summing to 4.0 min.", "Our DFT code, r²SCAN DFPT permittivity and Born charges with their ground state (8 atoms, 100 k-points, 400-point k-mesh for the field's response in a reduced basis, 1,176-point k-mesh for the sum of the electric susceptibility): 1.9 min on 4 vCPUs (AMD EPYC).", "phono3py and FourPhonon, phonon Boltzmann transport with three-phonon scattering and randomly sampled four-phonon processes, after a fit of force constants to given forces (8 atoms, 1,575 three-phonon q-points): 3.4 min on 16 vCPUs (AMD EPYC).", "Together these used 4.3 vCPU-hours."]}}